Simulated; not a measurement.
{"formula": "Ba3Al2N4", "space_group": "C2/c", "property": "elastic stiffness", "method": {"name": "r²SCAN, from the stresses under strains of about 1% with the atoms relaxed, at 0 K", "program": "dft", "known_error": "In our tests of r²SCAN on semiconductors and insulators without moments, the bulk modulus was typically 6% from the measured one (167 crystals), and the shear modulus 4%, mostly too high (57)."}, "notes": ["The constants are the independent ones, in Voigt's notation, with x along a and y in the plane of a and b.", "The first three moduli are a polycrystal's, as Hill's means of Reuss's and Voigt's bounds, and they give the sound speeds and the Debye temperature. The hydrostatic bulk modulus is a single crystal's, in the limit of zero pressure. The minimum conductivity is Cahill's estimate of what vibrations alone would carry in the same solid fully disordered, at high temperature, and isn't the crystal's.", "An elastically stable crystal can still have unstable vibrations.", "The remaining notes are on the crystal's structure and ground state.", "The gap in r²SCAN is typically 20 to 30% too narrow, by our tests."], "caution": "The crystal's structure or ground state is in some doubt; see the notes after the results.", "structure": {"cell": {"a": 11.891, "b": 8.98, "c": 5.905, "beta": 93.45}, "sites": [["Ba", "4e", 0, 0.1007, 0.25], ["Ba", "8f", 0.1244, 0.3622, 0.5726], ["Al", "8f", 0.2138, 0.1181, 0.9362], ["N", "8f", 0.1352, 0.2977, 0.0196], ["N", "8f", 0.1871, 0.0514, 0.629]], "relaxed_in": "r²SCAN", "starting_structure": "a guess, made by putting other elements into a known structure and scaling its cell"}, "values": {"bulk_modulus_GPa": 78.7, "shear_modulus_GPa": 39.5, "young_modulus_GPa": 101, "poisson_ratio": 0.29, "elastically_stable": true, "elastic_constants_GPa": {"C11": 121, "C12": 55.4, "C13": 54.9, "C22": 139, "C23": 51.0, "C33": 131, "C44": 57.8, "C55": 37.1, "C66": 40.5, "C15": -21.7, "C25": 8.2, "C35": 0.0, "C46": 10.2}, "density_g_per_cm3": 5.51, "hydrostatic_bulk_modulus_GPa": 78.1, "bulk_modulus_bounds_GPa": [78.1, 79.3], "shear_modulus_bounds_GPa": [36.6, 42.4], "universal_anisotropy_index": 0.81, "bulk_over_shear_modulus": 1.99, "young_moduli_along_x_y_z_GPa": [72.1, 99.6, 99.5], "linear_compressibilities_along_x_y_z_per_TPa": [5.26, 3.47, 4.06], "longitudinal_sound_speed_km_per_s": 4.88, "transverse_sound_speed_km_per_s": 2.68, "mean_sound_speed_km_per_s": 2.99, "debye_temperature_K": 342, "minimum_lattice_thermal_conductivity_W_per_m_K": 0.85}, "measured": ["Measured on Ba3Al2N4 (orthorhombic, Pnna): density 5.457 g/cm³ (single crystal, calculated from lattice parameters)."], "ground_state": {"method": "r²SCAN", "program": "dft", "energy_above_hull_meV_per_atom": 91, "magnetic_order": "none"}, "notes_on_the_results": {"notes": ["The remaining notes are on the crystal's structure and ground state.", "The crystal's relaxation moved far from the starting structure.", "The crystal lies 91 meV per atom above another structure of this formula, one from the Materials Project in space group Pnna."]}, "run_times": {"this_property": ["r²SCAN relaxation in a fixed cell for the elastic constants, 9 runs (18 atoms, 72 k-points): from 12 s (1 step) to 29 s (5 steps) on 16 vCPUs (Intel Xeon), summing to 3.1 min."]}}